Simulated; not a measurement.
{"formula": "Ga3Cl7", "space_group": "Pna2_1", "property": "spin–orbit splittings at the band edges", "method": {"name": "r²SCAN with spin–orbit coupling", "program": "dft", "known_error": "In our tests on 11 semiconductors with no atom heavier than tellurium, r²SCAN's split-off energies were typically 5% under the measured ones (in Carrier and Wei, arXiv:cond-mat/0403409), while its gaps are usually too narrow, and its spin splittings have had only one test against measurement (Sakano et al., arXiv:1205.3005)."}, "notes": ["The bands, and so the gap, were made self-consistent with spin–orbit coupling, with no atom moved.", "Coordinates of k are in the reciprocal axes of the conventional cell.", "The remaining notes are on the crystal's structure and ground state.", "The gap of a halide in r²SCAN+rVV10 is typically 25 to 35% too narrow, by our tests."], "values": {"r²SCAN_gap_without_the_coupling_eV": 4.39, "r²SCAN_gap_with_the_coupling_eV": 4.38, "valence_top_at": "Γ", "conduction_bottom_at": "near k = (0, 0.17, 0)", "valence_spin_splitting_meV": 0, "valence_spin_splitting_coefficient_α_eV_Å": "under 0.05", "conduction_spin_splitting_meV": 7, "conduction_spin_splitting_coefficient_α_eV_Å": "under 0.05"}, "structure": {"cell": {"a": 11.651, "b": 8.67, "c": 10.446}, "sites": [["Ga", "4a", 0.0956, 0.1377, 0], ["Ga", "4a", 0.1151, 0.6217, 0.1088], ["Ga", "4a", 0.1757, 0.0741, 0.3451], ["Cl", "4a", 0.0012, 0.8067, 0.1621], ["Cl", "4a", 0.0177, 0.1797, 0.2801], ["Cl", "4a", 0.0323, 0.4555, 0.9825], ["Cl", "4a", 0.1542, 0.8712, 0.4651], ["Cl", "4a", 0.2064, 0.545, 0.6887], ["Cl", "4a", 0.2161, 0.5235, 0.2586], ["Cl", "4a", 0.2427, 0.7521, 0.978]], "relaxed_in": "r²SCAN+rVV10", "starting_structure": "a calculated one from the Materials Project"}, "ground_state": {"method": "r²SCAN+rVV10", "program": "dft", "energy_above_hull_meV_per_atom": 14, "magnetic_order": "none"}, "notes_on_the_results": {"notes": ["Without the coupling, neither edge is a threefold level that lies clear of the other bands, so no split-off energy is given.", "Spins at the valence edge: the band's two branches lie within 1 meV of each other. Near Γ they have no splitting that is linear in k, or one with a coefficient under 0.05 eV Å.", "Spins at the conduction edge: the band's two branches lie 7.5 meV apart. The edge lies 0.121 Å⁻¹ from Γ, where time reversal makes them meet, and 6.3 meV lower than the band there. Near Γ they have no splitting that is linear in k, or one with a coefficient under 0.05 eV Å. The fit gives about 0.042, which is too small to be resolved here."]}, "run_times": {"this_property": ["r²SCAN single point (40 atoms, 12 k-points): 31 s on 4 vCPUs (Intel Xeon).", "r²SCAN single point (40 atoms, 54 k-points): 32 s on 16 vCPUs (Intel Xeon).", "r²SCAN single point with band energies, 2 runs (40 atoms, 12 k-points): 27 s (bands at 4 k-points) and 58 s (bands at 46 k-points) on 16 vCPUs (Intel Xeon).", "r²SCAN+SOC single point with band energies (40 atoms, 12 k-points, with a search for the band edges over many further k-points): 4.0 min on 16 vCPUs (AMD EPYC).", "Together these used 96 vCPU-minutes."]}}